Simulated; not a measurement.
{"formula": "LaTi2Al20", "space_group": "Fd-3m", "property": "relaxed structure and ground state", "method": {"name": "LAK", "program": "VASP 6.6.1", "in_general": "The crystal is relaxed with density functional theory in VASP, a plane-wave PAW code, using LAK, a meta-GGA functional, with spin. DFT starts from a learned potential's guess (PET-MAD or PET-OMat) where that lies near the starting structure, and from the starting structure too where the guess goes far. A few collinear magnetic orders are tried wherever a moment survives, and the relaxation keeps the starting symmetry unless such an order lowers it. All this is at 0 K, for perfectly ordered crystals, without zero-point energy, spin–orbit coupling, a Hubbard U or long-range dispersion forces. VASP gives the energies, forces and stresses, and our own optimiser moves the atoms and the cell, with the stress corrected for the finite cutoff."}, "values": {"volume_Å3_per_atom": 17.2, "density_g_per_cm3": 3.25, "formation_energy_eV_per_atom": -0.232, "band_gap_eV": 0.0, "magnetic_order": "none"}, "structure": {"origin_choice": 2, "cell": {"a": 14.682}, "sites": [["La", "8a", 0.125, 0.125, 0.125], ["Ti", "16d", 0.5, 0.5, 0.5], ["Al", "16c", 0, 0, 0], ["Al", "48f", 0.4874, 0.125, 0.125], ["Al", "96g", 0.0589, 0.0589, 0.3264]], "relaxed_in": "LAK", "starting_structure": "a measured one from the Crystallography Open Database", "before_relaxation": {"space_group": "Fd-3m", "origin_choice": 2, "cell": {"a": 14.771}, "sites": [["La", "8a", 0.125, 0.125, 0.125], ["Ti", "16d", 0.5, 0.5, 0.5], ["Al", "16c", 0, 0, 0], ["Al", "48f", 0.4871, 0.125, 0.125], ["Al", "96g", 0.0591, 0.0591, 0.3256]]}}, "measured": ["Measured at 298 K: a = 14.771 Å (Kangas et al., Journal of Solid State Chemistry, 2012; COD 1562862). The relaxed volume is 1.8% smaller. In the measured cell, the relaxed fractional coordinates put every atom within 0.02 Å of its measured place."], "notes_on_the_results": {"notes": ["Relaxed LaTi₂Al₂₀: space group Fd-3m, 46 atoms in the primitive cell, 17.20 Å³ per atom, 3.25 g/cm³", "Neighbours: La has 16 Al (4 at 3.18 and 12 at 3.26 Å). Ti has 12 Al (6 at 2.60 and 6 at 2.83 Å) [icosahedron]. Al1 has 12 Al at 3.14 Å and 2 La at 3.18 Å. Al2 has 2 Ti at 2.60 Å and 10 Al (2 at 2.73, 4 at 2.86 and 4 at 2.87 Å). Al3 has 10 Al at 2.73 to 3.14 Å, 1 Ti at 2.83 Å and 1 La at 3.26 Å.", "Formation energy: −0.232 eV per atom, from double hcp La (space group P6_3/mmc, antiferromagnetic in LAK, unlike the real metal), ω-Ti (space group P6/mmm, ferrimagnetic in LAK, unlike the real metal; LAK puts this form 16 meV per atom lower than hcp Ti) and fcc Al (space group Fm-3m).", "Magnetism: no moments survive from a start with parallel spins.", "Band gap (LAK): none, so it is a metal. The density of states at the Fermi level, averaged over about 0.1 eV, is 0.34 per eV per atom."]}, "run_times": {"this_calculation": ["The learned potential PET-MAD, first guess at the structure, which DFT may not use (46 atoms): 7 s on 4 vCPUs (AMD EPYC).", "VASP, LAK single point (46 atoms, 2×2×2 k-mesh, spin-polarised, light settings): 15 min on 4 vCPUs (Intel Xeon).", "VASP, LAK single point (46 atoms, 4×4×4 k-mesh): 16 min on 16 vCPUs (AMD EPYC).", "The learned potential PET-OMat, finite-difference Hessian to precondition DFT's relaxation, 2 runs (46 atoms): 8 to 13 s each on 4 vCPUs.", "VASP, LAK relaxation, 2 runs (46 atoms, 3 steps): 17 min (3×3×3 k-mesh) and 23 min (4×4×4 k-mesh) on 16 vCPUs.", "VASP, LAK single point with band energies (46 atoms, 4×4×4 k-mesh, bands at 22 k-points): 27 min on 16 vCPUs (Intel Xeon).", "Together these used 23 vCPU-hours."]}}